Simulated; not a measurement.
{"subject": "Diffusion of one Co adatom on two layers of pseudomorphic Cu on Mo(110)", "series": ["Adatoms on two layers of pseudomorphic Cu on Mo(110), in which the adatom changes", "Co adatoms on Mo(110), with a pseudomorphic cap beneath them, in which the cap changes"], "substrate": "The cell has Cu₃₂Mo₄₈ and one adatom, in 10.89 × 10.89 Å at 109°, and is 24.4 Å high. It was cut from the bcc crystal (a = 3.143 Å in r²SCAN+rVV10), with close-packed rows along x, and its lowest 32 atoms are held. The added element's arrangement is a chosen model, begun on the sites that continue the metal's own stacking, and wasn't compared with others, such as mixed, clustered or misfitted ones. The clean slab was relaxed in each semilocal method, also from one random shake, after which it distorted by up to 0.65 Å in r²SCAN+rVV10 (which lowers the cell by 0.25 eV). Each method keeps its own lowest structure, and the others' began from r²SCAN+rVV10's. No other reconstruction was tried, whatever the real face does.", "method": {"r²SCAN+rVV10": "Plane-wave PAW in the DFT code, with a cutoff of 510 eV (the middle of a smooth one), 3 × 3 k-points centred on Γ, Gaussian smearing of 0.15 eV extrapolated to zero, and a dipole correction. Spin is collinear, with a free moment. Each site and saddle is converged to 0.03 eV/Å on DFT's own forces, and each saddle's DFT curvature along its path is negative or nearly zero, unless a doubt says otherwise. Forces had an SCF tolerance of 1e-6 eV an atom, which is looser than the default. Each energy had the default, and the program's search for lower electronic states.", "PBEsol": "Converged in the same way at its own lattice constant (-0.4%), with a cutoff of 420 eV. Its points began at r²SCAN+rVV10's, and it had no search of its own for other sites or paths.", "RPBE": "Converged in the same way at its own lattice constant (+1.0%), with a cutoff of 420 eV. r²SCAN+rVV10's points didn't give its barriers, so it had a search of its own, from those paths.", "search": "The learned potential PET-OMat-S v1.0.0, corrected to this case's 420 r²SCAN+rVV10 points, proposed the structures. From 11 unlike places it found 25 sites and traced 57 paths between sites, and 3 exchanges with one surface atom, of which DFT followed the lowest if it came within about 0.6 eV of the hops. Every energy here is DFT's, but which sites a saddle joins, and the stability of each point in other directions, rest on that corrected potential.", "left_out": "The energies have no zero-point or thermal part, and no spin–orbit coupling. The cell is neutral, and the surface has no defects but those named."}, "known_errors": ["No measurement on a strained, capped, alloyed or partly covered metal was compared. Against 87 measured barriers on flat faces, mostly of metals, r²SCAN+rVV10's median error is 26% (0.08 eV), more often too high than too low, which misses our mark of 20%. Between cases that share an adatom or a substrate and differ by over 0.1 eV, it has the right order in 169 of 186 pairs, with a mean error of 47% of the mean difference. The measurements have errors too, and those of different laboratories sometimes differ severalfold. On the 67 that all three have, the median errors are 25% in r²SCAN+rVV10, 26% in PBEsol and 19% in RPBE.", "Against 26 measured adsorption energies of metal atoms, nearly all on metals, r²SCAN+rVV10's median error is 26% (0.53 eV; always guessing the measured median gives 15%), and it binds too strongly in 21. That misses our mark of 10%.", "A harder search from other starts, begun on another potential, was made for 24 random cases of this sort. It changed none of 31 barriers by over 0.03 eV, and 2 more had a value in only one of the searches. Rearranged structures are only met by chance, and it met one over 0.1 eV below the usual search's lowest in 1 of those cases. In one its lowest site was 1.6 eV (20%) higher.", "In 15 random cases on flat metals, two more layers with a finer k-mesh and more vacuum changed barriers by a mean of 0.01 eV (2% of their mean size) and at most 0.03 eV, and adsorption energies by a mean of 0.04 eV (1% or less of their mean size) and at most 0.14 eV. In 1 case the larger cell gave no barrier. In one more the two cells' lowest sites were unlike structures, 2.8 eV apart.", "In 11 random cases on flat metals, a wider cell changed barriers by a mean of 0.01 eV (3% of their mean size) and at most 0.07 eV, and adsorption energies by a mean of 0.04 eV (1% of their mean size) and at most 0.11 eV. In one more the two cells' lowest sites were unlike structures, 1.1 eV apart."], "meanings": "An adsorption energy is from the clean slab and the free atom, and is negative where the atom binds. A barrier for hopping is the highest saddle on the lowest route that was found from the adatom's lowest site to a copy of it, less that site's energy. A structure counts as rearranged, and not as a site, if an atom of the slab has left its place, or if the adatom lies over 2 Å below where it would touch the slab from above (by covalent radii). In an exchange the adatom takes a surface atom's place, and that atom becomes the adatom. Its barrier also counts from the lowest site.", "doubts": ["Some of these results are doubtful; see the notes after them."], "energies_eV": {"barrier for exchange with a surface atom": {"r²SCAN+rVV10": 0.25, "PBEsol": 0.218}}, "not_found": ["The barrier for hopping in the easiest direction isn't given in r²SCAN+rVV10 and PBEsol, as r²SCAN+rVV10's lowest route is at its top mostly a shift of the whole reconstructed layer, and not a move of the adatom. That route's top lies 0.32 and 0.35 eV above the site.", "The barrier for hopping in the easiest direction isn't given in RPBE, as RPBE's lowest route is at its top mostly a shift of the whole reconstructed layer, and not a move of the adatom. That route's top lies 0.17 eV above the site.", "The barrier for hopping in any other direction isn't given in r²SCAN+rVV10 and PBEsol, as r²SCAN+rVV10's lowest route is at its top mostly a shift of the whole reconstructed layer, and not a move of the adatom. That route's top lies 0.35 and 0.40 eV above the site.", "The barrier for hopping in any other direction isn't given in RPBE, as RPBE's lowest route is at its top mostly a shift of the whole reconstructed layer, and not a move of the adatom. That route's top lies 0.23 eV above the site.", "RPBE has no barrier for exchange with a surface atom, as it didn't converge on a saddle at the top of the path.", "The adsorption energy isn't given in r²SCAN+rVV10, PBEsol and RPBE, as the adatom seems to set off a change of the whole top layer, which the clean slab lacks.", "The adsorption energy in the rearranged structure isn't given in r²SCAN+rVV10, as the adatom seems to set off a change of the whole top layer, which the clean slab lacks."], "routes_in_r²SCAN+rVV10": {"barrier for exchange with a surface atom": "On the corrected potential the Cu atom that is pushed out ends 3.6 Å from where the adatom was, across [001]."}, "sites_and_saddles_in_r²SCAN+rVV10": {"lowest site": {"nearest_neighbours_A": "1 Cu at 2.37, 1 Cu at 2.40, 1 Cu at 2.44, 1 Cu at 2.46, 1 Cu at 2.52, 1 Cu at 2.61, 1 Cu at 2.82", "height_over_the_clean_slab's_outermost_atom_A": 0.14, "most_displaced_atom_of_the_slab": "Cu, by 1.31 Å, with its neighbours 1 Cu at 2.37, 1 Cu at 2.38, 1 Co at 2.44, 1 Cu at 2.51, 1 Cu at 2.54, 1 Cu at 2.58, 1 Cu at 2.62, 1 Cu at 2.77 Å", "adatom's_Bader_charge_e": 0.15, "adatom's_Hirshfeld_moment_muB": 1.98, "cell's_moment_muB": 2.12, "atoms_around_the_adatom_A": "Co 0.00 0.00 0.00; Cu 1.16 0.42 -2.02; Cu -1.63 -1.76 0.02; Cu 2.34 -0.69 -0.11; Cu -1.62 0.45 -1.79; Cu -0.79 2.39 -0.14; Cu 1.79 1.88 -0.22; Cu -0.31 -2.03 -1.93; Cu 1.05 -2.87 -0.10; Cu -3.20 1.58 -0.25; Cu 0.51 3.02 -2.03; Cu 2.40 -2.12 -2.00; Cu -3.82 -0.86 -0.15; Cu -2.96 -2.07 -2.02; Mo 0.44 -0.83 -4.06; Cu 3.67 0.64 -1.87"}, "saddle of the hop in the easiest direction, whose barrier isn't given": {"energy_over_the_lowest_site_eV": 0.322, "nearest_neighbours_A": "1 Cu at 2.31, 2 Cu at 2.36, 1 Cu at 2.39, 1 Cu at 2.66, 1 Cu at 2.68, 1 Cu at 2.71", "height_over_the_clean_slab's_outermost_atom_A": 0.21, "most_displaced_atom_of_the_slab": "Cu, by 0.74 Å", "adatom's_Bader_charge_e": 0.07, "adatom's_Hirshfeld_moment_muB": 1.95, "cell's_moment_muB": 2.06, "adatom's_rough_share_of_the_motion_along_the_path": 0.01, "atoms_around_the_adatom_A": "Co 0.00 0.00 0.00; Cu -0.85 0.55 -2.07; Cu 1.10 2.09 0.03; Cu -1.62 -1.72 0.01; Cu 1.94 -1.39 -0.14; Cu -2.20 1.49 -0.23; Cu 1.90 0.47 -1.83; Cu 0.18 -1.99 -1.82; Cu 3.49 1.62 -0.21; Cu 1.05 3.11 -2.06; Cu -0.42 -3.86 -0.22; Cu -2.61 -2.08 -2.06; Cu -1.64 3.06 -2.01; Cu -3.48 0.48 -2.03; Cu -0.38 4.07 -0.20; Cu -3.99 -1.03 -0.20"}, "saddle of the hop in another direction, whose barrier isn't given": {"energy_over_the_lowest_site_eV": 0.348, "nearest_neighbours_A": "1 Cu at 2.35, 1 Cu at 2.37, 1 Cu at 2.39, 1 Cu at 2.45, 1 Cu at 2.56", "height_over_the_clean_slab's_outermost_atom_A": 0.82, "most_displaced_atom_of_the_slab": "Cu, by 0.92 Å, with its neighbours 1 Cu at 2.33, 1 Co at 2.35, 1 Cu at 2.40, 1 Cu at 2.43, 1 Cu at 2.55, 1 Cu at 2.72 Å", "adatom's_Bader_charge_e": 0.1, "adatom's_Hirshfeld_moment_muB": 2.07, "cell's_moment_muB": 2.18, "adatom's_rough_share_of_the_motion_along_the_path": 0.07, "atoms_around_the_adatom_A": "Co 0.00 0.00 0.00; Cu -0.50 -2.11 -0.89; Cu 1.55 1.54 -0.91; Cu -1.81 1.30 -0.86; Cu 0.04 0.06 -2.45; Cu 2.12 -1.13 -0.88; Cu -3.30 -1.11 -0.87; Cu -0.70 2.66 -2.55; Cu 1.14 -2.61 -2.56; Cu 2.77 0.30 -2.69; Cu -2.80 0.31 -2.71; Cu -1.96 -2.15 -2.71; Cu 0.52 4.00 -0.87"}, "saddle of the exchange": {"energy_over_the_lowest_site_eV": 0.25, "nearest_neighbours_A": "1 Cu at 2.33, 1 Cu at 2.36, 1 Cu at 2.39, 1 Cu at 2.44, 2 Cu at 2.52, 1 Cu at 2.72", "height_over_the_clean_slab's_outermost_atom_A": -0.05, "most_displaced_atom_of_the_slab": "Cu, by 1.53 Å, with its neighbours 1 Cu at 2.31, 1 Co at 2.33, 1 Cu at 2.33, 1 Cu at 2.35, 1 Cu at 2.61, 1 Cu at 2.67, 1 Cu at 2.70 Å", "adatom's_Bader_charge_e": 0.11, "adatom's_Hirshfeld_moment_muB": 1.94, "cell's_moment_muB": 2.02, "adatom's_rough_share_of_the_motion_along_the_path": 0.02, "atoms_around_the_adatom_A": "Co 0.00 0.00 0.00; Cu -1.40 1.84 0.27; Cu 1.41 -0.43 -1.84; Cu 1.47 -1.88 0.16; Cu -1.81 0.02 -1.64; Cu -1.76 -1.80 0.04; Cu 2.37 0.86 -0.06; Cu 0.50 2.22 -1.48; Cu -0.14 -2.71 -1.61; Cu -3.57 1.05 -0.02; Cu -2.31 2.57 -1.77; Mo -0.55 1.16 -3.73; Cu -0.53 3.98 0.24; Cu 1.95 3.60 0.07; Mo 0.33 -1.42 -3.86"}, "end of the exchange": {"nearest_neighbours_A": "1 Cu at 2.39, 1 Cu at 2.42, 1 Cu at 2.44, 1 Cu at 2.49, 1 Cu at 2.60, 1 Cu at 2.64, 1 Cu at 2.70, 1 Cu at 2.75", "height_over_the_clean_slab's_outermost_atom_A": -0.02, "most_displaced_atom_of_the_slab": "Cu, by 2.16 Å, with its neighbours 1 Cu at 2.35, 1 Cu at 2.36, 1 Cu at 2.38, 1 Co at 2.42, 1 Cu at 2.46, 1 Cu at 2.64, 1 Cu at 2.77 Å", "place": "in the place of the atom that it pushed out", "adatom's_Bader_charge_e": 0.17, "adatom's_Hirshfeld_moment_muB": 1.97, "cell's_moment_muB": 2.06, "atoms_around_the_adatom_A": "Co 0.00 0.00 0.00; Cu -1.31 -0.71 -1.87; Cu -0.77 2.28 0.19; Cu 1.48 -0.82 -1.76; Cu 0.67 -2.40 0.05; Cu 2.49 0.71 -0.15; Cu 0.85 1.90 -1.62; Cu -2.66 0.46 -0.06; Cu -1.87 -2.02 0.00; Cu -1.88 1.83 -1.86; Cu 3.09 -1.70 0.04; Cu -0.45 -3.21 -1.85; Mo -0.30 0.59 -3.81; Cu 0.89 3.94 0.19"}, "other site 1": {"energy_over_the_lowest_site_eV": 0.087, "nearest_neighbours_A": "2 Cu at 2.35, 1 Cu at 2.39, 1 Cu at 2.40, 1 Cu at 2.51, 1 Cu at 2.57", "height_over_the_clean_slab's_outermost_atom_A": 0.17, "most_displaced_atom_of_the_slab": "Cu, by 1.32 Å, with its neighbours 1 Cu at 2.34, 1 Co at 2.40, 1 Cu at 2.43, 1 Cu at 2.45, 1 Cu at 2.60, 1 Cu at 2.63, 1 Cu at 2.69 Å", "adatom's_Bader_charge_e": 0.12, "adatom's_Hirshfeld_moment_muB": 1.98, "cell's_moment_muB": 2.09, "atoms_around_the_adatom_A": "Co 0.00 0.00 0.00; Cu 0.21 -1.09 -2.07; Cu 1.01 2.12 -0.02; Cu -2.38 0.06 -0.17; Cu 1.71 -1.67 -0.22; Cu -0.83 1.59 -1.75; Cu -0.88 -2.40 -0.28; Cu 2.10 0.82 -1.80; Cu -2.39 -1.38 -2.06; Cu -2.71 2.70 -0.32; Cu 3.86 -0.22 -0.35; Cu -0.27 4.05 -0.28; Cu 3.34 2.35 -0.26; Cu 0.91 -3.50 -1.94; Cu -3.44 1.20 -2.04; Cu -3.48 -2.32 -0.17"}, "other site 2": {"energy_over_the_lowest_site_eV": 0.267, "nearest_neighbours_A": "2 Cu at 2.34, 1 Cu at 2.44, 1 Cu at 2.45, 1 Cu at 2.53, 1 Cu at 2.66", "height_over_the_clean_slab's_outermost_atom_A": 0.73, "most_displaced_atom_of_the_slab": "Cu, by 0.75 Å", "adatom's_Bader_charge_e": 0.13, "adatom's_Hirshfeld_moment_muB": 2.04, "cell's_moment_muB": 2.11, "atoms_around_the_adatom_A": "Co 0.00 0.00 0.00; Cu 2.08 0.75 -0.77; Cu -1.98 0.89 -0.90; Cu -0.92 -2.09 -0.84; Cu 0.03 -0.42 -2.41; Cu 1.63 -1.79 -0.76; Cu 0.21 2.57 -0.65; Cu -1.14 2.26 -2.59; Cu 1.55 2.02 -2.64; Cu -2.65 -0.89 -2.44; Cu 2.98 -0.76 -2.45; Cu 0.74 -3.07 -2.56; Cu -4.13 -0.16 -0.64"}, "other site 3": {"energy_over_the_lowest_site_eV": 0.268, "nearest_neighbours_A": "2 Cu at 2.34, 2 Cu at 2.44, 1 Cu at 2.54, 1 Cu at 2.68", "height_over_the_clean_slab's_outermost_atom_A": 0.73, "most_displaced_atom_of_the_slab": "Cu, by 1.14 Å, with its neighbours 1 Cu at 2.33, 1 Co at 2.34, 1 Cu at 2.38, 1 Cu at 2.42, 1 Cu at 2.53, 1 Cu at 2.58, 1 Cu at 2.63 Å", "adatom's_Bader_charge_e": 0.13, "adatom's_Hirshfeld_moment_muB": 2.04, "cell's_moment_muB": 2.11, "atoms_around_the_adatom_A": "Co 0.00 0.00 0.00; Cu 2.08 0.74 -0.77; Cu -1.98 0.88 -0.89; Cu -0.92 -2.10 -0.83; Cu 0.04 -0.44 -2.40; Cu 1.63 -1.79 -0.74; Cu 0.21 2.59 -0.65; Cu -1.14 2.25 -2.59; Cu 1.55 2.03 -2.63; Cu -2.65 -0.90 -2.43; Cu 2.97 -0.76 -2.44; Cu 0.74 -3.08 -2.55; Cu -4.13 -0.17 -0.63"}, "rearranged structure": {"energy_over_the_lowest_site_eV": -0.058, "nearest_neighbours_A": "1 Cu at 2.37, 2 Cu at 2.50, 1 Cu at 2.51, 1 Cu at 2.53, 1 Cu at 2.58, 1 Cu at 2.61", "height_over_the_clean_slab's_outermost_atom_A": 0.02, "most_displaced_atom_of_the_slab": "Cu, by 1.91 Å, with its neighbours 1 Cu at 2.37, 1 Cu at 2.39, 1 Cu at 2.47, 1 Co at 2.50, 1 Cu at 2.62, 1 Cu at 2.63, 1 Cu at 2.64, 1 Cu at 2.73 Å", "adatom's_Bader_charge_e": 0.18, "adatom's_Hirshfeld_moment_muB": 1.97, "cell's_moment_muB": 2.03, "atoms_around_the_adatom_A": "Co 0.00 0.00 0.00; Cu -0.43 -1.38 -1.88; Cu 2.50 0.06 -0.04; Cu 1.22 1.23 -1.80; Cu -2.49 -0.21 -0.16; Cu -0.19 2.52 -0.01; Cu -1.38 1.23 -1.80; Cu 1.18 -2.33 -0.04; Cu -1.38 -2.65 -0.09; Cu 2.21 -1.37 -1.92; Cu 2.28 2.67 -0.17; Cu -2.64 2.39 -0.03; Mo 0.40 -0.05 -3.90; Cu -2.99 -1.86 -1.82"}}, "in_the_other_searches": {"RPBE": {"lowest site": {"nearest_neighbours_A": "1 Cu at 2.44, 1 Cu at 2.46, 1 Cu at 2.49, 1 Cu at 2.50, 1 Cu at 2.53, 1 Cu at 2.58, 1 Cu at 2.64", "size_of_the_adatom's_moment_muB": 1.76}, "saddle of the easiest hop": {"nearest_neighbours_A": "1 Cu at 2.37, 1 Cu at 2.38, 1 Cu at 2.41, 1 Cu at 2.44, 1 Cu at 2.58, 1 Cu at 2.63", "size_of_the_adatom's_moment_muB": 1.73}}}, "clean_surface": {"work_function_eV": {"r²SCAN+rVV10": 4.33, "PBEsol": 4.4, "RPBE": 4.11}, "top_layer's_d_band_centre_from_the_Fermi_level_eV": {"r²SCAN+rVV10": {"Cu": -2.27}}}, "free_atom": {"moment_muB": {"r²SCAN+rVV10": 3.0, "PBEsol": 3.0, "RPBE": 3.0}}, "notes_on_the_results": {"doubts": ["r²SCAN+rVV10 converged on a lower minimum than the one given, which the search's last paths don't include, so it may have missed a lower site.", "The search met a structure in which the atom has gone beneath the surface, or displaced or reacted with its atoms, and which is 0.06 eV lower in r²SCAN+rVV10. So any barriers are those of a metastable adatom, and the barrier to that structure, which wasn't calculated, may be lower.", "In RPBE a path between sites that is lower than the hop leads down into a rearranged structure, on the corrected potential. It wasn't counted as a hop, so the atom may well sink or react before it hops, and no rates are given.", "At the lowest site one of the slab's atoms has moved by 1.3 Å, so the adatom is partly embedded or the surface has buckled under it.", "At the end of the exchange an atom far from the adatom has moved by 0.5 Å, so its energy probably depends on the cell's size.", "At the other site 2 an atom far from the adatom has moved by 0.6 Å, so its energy probably depends on the cell's size.", "At the other site 3 an atom far from the adatom has moved by 0.4 Å, so its energy probably depends on the cell's size.", "At the rearranged structure an atom far from the adatom has moved by 0.7 Å, so its energy probably depends on the cell's size."]}, "run_times": ["r²SCAN+rVV10 relaxation of a bulk metal in the DFT code (1 atoms): 9 s on 8 vCPUs (AMD EPYC).", "r²SCAN+rVV10 relaxation of a clean slab (80 atoms): 621 s on 16 vCPUs (AMD EPYC).", "search for sites and paths on the learned potential PET-OMat-S v1.0.0 (81 atoms): 3,010 s on 8 vCPUs (Intel Xeon).", "r²SCAN+rVV10 single points that steer the search in the DFT code, 43 runs (81 atoms): 216 to 2,393 s each on 16 vCPUs (AMD EPYC, AMD EPYC 9755, Intel Xeon, Intel Xeon Platinum 8375C).", "search for sites and paths on the learned potential PET-OMat-S v1.0.0, corrected to the DFT points so far, 30 runs (81 atoms): 1,015 to 4,004 s each on 16 vCPUs (AMD EPYC, Intel Xeon).", "r²SCAN+rVV10 points that settle a minimum, and its search for lower states, in the DFT code, 5 runs (81 atoms): 1,089 to 3,486 s each on 16 vCPUs (AMD EPYC, Intel Xeon).", "r²SCAN+rVV10 points that settle a saddle, and its search for lower states, in the DFT code, 11 runs (81 atoms): 1,289 to 5,800 s each on 16 vCPUs (AMD EPYC, Intel Xeon).", "r²SCAN+rVV10 single points that steer the search in the DFT code, 45 runs (81 atoms): 17 to 45 s each on one H100.", "r²SCAN+rVV10 points that settle a minimum, and its search for lower states, in the DFT code, 15 runs (81 atoms): 48 to 139 s each on one H100.", "r²SCAN+rVV10 points that settle a saddle, and its search for lower states, in the DFT code, 25 runs (81 atoms): 53 to 169 s each on one H100.", "r²SCAN+rVV10 single point of a clean slab, with the search for lower states, in the DFT code (80 atoms): 1,508 s on 16 vCPUs (AMD EPYC 9755).", "r²SCAN+rVV10 states of a free atom in the DFT code (1 atoms): 152 s on 8 vCPUs (AMD EPYC).", "PBEsol relaxation of a bulk metal in the DFT code (1 atoms): 7 s on 8 vCPUs (AMD EPYC).", "PBEsol relaxation of a clean slab, 2 runs (80 atoms): 61 to 275 s each on 16 vCPUs (AMD EPYC).", "PBEsol single point of a clean slab, with the search for lower states, in the DFT code (80 atoms): 536 s on 16 vCPUs (AMD EPYC).", "PBEsol states of a free atom in the DFT code (1 atoms): 26 s on 8 vCPUs (AMD EPYC).", "PBEsol points that settle a saddle, and its search for lower states, in the DFT code, 6 runs (81 atoms): 45 to 60 s each on one H100.", "PBEsol points that settle a minimum, and its search for lower states, in the DFT code, 3 runs (81 atoms): 39 to 45 s each on one H100.", "RPBE relaxation of a bulk metal in the DFT code (1 atoms): 7 s on 8 vCPUs (AMD EPYC).", "RPBE relaxation of a clean slab, 2 runs (80 atoms): 58 to 340 s each on 16 vCPUs (AMD EPYC).", "RPBE single point of a clean slab, with the search for lower states, in the DFT code (80 atoms): 577 s on 16 vCPUs (AMD EPYC).", "RPBE states of a free atom in the DFT code (1 atoms): 30 s on 8 vCPUs (AMD EPYC).", "RPBE points that settle a saddle, and its search for lower states, in the DFT code, 31 runs (81 atoms): 39 to 129 s each on one H100.", "RPBE points that settle a minimum, and its search for lower states, in the DFT code, 20 runs (81 atoms): 35 to 83 s each on one H100.", "RPBE single points that steer the search in the DFT code, 58 runs (81 atoms): 13 to 35 s each on one H100."]}